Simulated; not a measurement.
{"formula": "NiSnSbO6", "space_group": "C2/c", "property": "phonon spectrum", "method": {"name": "harmonic phonons by finite displacements in r²SCAN+U", "program": "The DFT code for the forces and phonopy 4.13 for the interpolation, with our own scripts for the force constants and sums", "known_error": "In our tests of r²SCAN on magnetic insulators, mostly with a U, the highest optical frequency at Γ, without any longitudinal shift, was typically 1% from the measured one and at worst 35% (17 crystals), and the entropy, which lacks the spins' part, up to 22% too low (4)."}, "notes": ["The force constants are from frozen waves at 6 distinct wavevectors, on a superlattice that is at least 10 Å across.", "The LO–TO splitting is from Born charges and ε∞ found by perturbation theory with PBEsol+U, on the crystal as relaxed in PBEsol+U, with a U of 6.2 eV on Ni, so the longitudinal modes and the highest frequency are less sure than the rest.", "The optical frequencies at Γ are without the shift of the longitudinal modes.", "The sums over the modes are given whether or not the crystal survives to each temperature, and leave out anharmonicity, thermal expansion and the spins' part.", "An instability between the calculated wavevectors could be missed, as could a weak one to a uniform strain.", "The Debye temperature is that of a Debye spectrum with the same mean frequency, and can lie far from the usual one, which rests on the sound waves.", "The dispersion's lines are in the reciprocal axes of the conventional cell, and run from Γ up to the wave that doubles the primitive cell. A point with * is interpolated, which is least sure for the lowest branches, and can make a real mode imaginary. At ζ = 0 the longitudinal modes have their shift for that direction.", "Wavevectors q are in the reciprocal axes of the conventional cell. After ≡ comes the shortest equivalent one.", "The values leave out spin–orbit coupling.", "The remaining notes are on the crystal's structure and ground state.", "In our tests on oxides, the gap in r²SCAN with a U missed measured ones by 0.5 eV on average, and was about as often too wide as too narrow.", "r²SCAN+U can choose the wrong magnetic order, or give one to a crystal that really has none."], "caution": "The crystal's structure or ground state is in some doubt; see the notes after the results.", "structure": {"cell": {"a": 5.377, "b": 9.015, "c": 8.562, "beta": 94.18}, "sites": [["Ni", "4a", 0, 0, 0], ["Sn", "4e", 0, 0.3281, 0.25], ["Sb", "4e", 0, 0.6733, 0.25], ["O", "8f", 0.1322, 0.4945, 0.6176], ["O", "8f", 0.1582, 0.1702, 0.63], ["O", "8f", 0.1736, 0.1641, 0.1313]], "relaxed_in": "r²SCAN+U (U = 2.4 eV on Ni)", "starting_structure": "a calculated one from the Alexandria database"}, "values": {"has_imaginary_modes": false, "highest_frequency_cm-1": 701, "optical_frequencies_at_gamma_cm-1": [90, 97, 99, 102, 102, 129, 149, 159, 206, 221, 226, 227, 233, 242, 243, 250, 263, 267, 279, 296, 300, 308, 311, 315, 322, 342, 376, 399, 415, 445, 460, 472, 475, 477, 495, 522, 536, 536, 553, 560, 565, 586, 593, 594, 606, 629, 633, 663, 678, 687, 693], "highest_longitudinal_frequency_at_gamma_cm-1": 697, "frequencies_at_zone_boundary_cm-1": {"q = (1/2, 1/2, 0)": [58, 73, 88, 107, 112, 122, 126, 130, 147, 172, 180, 183, 190, 209, 220, 226, 241, 243, 245, 260, 264, 268, 281, 287, 305, 307, 323, 323, 345, 378, 403, 432, 440, 448, 469, 479, 479, 497, 529, 539, 542, 543, 579, 589, 597, 600, 601, 609, 634, 645, 672, 677, 687, 691], "q = (0, 0, 1/2)": [59, 59, 65, 65, 95, 95, 106, 106, 116, 116, 197, 197, 219, 219, 235, 235, 241, 241, 265, 265, 284, 284, 304, 304, 314, 314, 331, 331, 353, 353, 420, 420, 452, 452, 478, 478, 489, 489, 526, 526, 541, 541, 568, 568, 586, 586, 612, 612, 620, 620, 681, 681, 684, 684], "q = (1, 0, 0) ≡ (0, 1, 0)": [62, 91, 96, 103, 103, 105, 115, 132, 158, 160, 175, 189, 210, 212, 214, 225, 235, 238, 242, 248, 253, 254, 274, 282, 314, 318, 322, 338, 352, 374, 412, 430, 470, 482, 485, 489, 499, 511, 512, 521, 524, 530, 551, 568, 583, 593, 613, 620, 632, 657, 670, 682, 683, 701], "q = (1/2, 1/2, 1/2)": [67, 73, 98, 101, 107, 115, 127, 128, 160, 162, 179, 181, 196, 197, 226, 227, 238, 238, 252, 255, 270, 274, 286, 288, 301, 303, 326, 330, 370, 376, 395, 399, 451, 451, 467, 476, 493, 497, 522, 527, 546, 549, 573, 583, 600, 604, 616, 621, 636, 647, 660, 678, 690, 691], "q = (1, 0, 1/2) ≡ (0, 1, 1/2)": [83, 83, 95, 95, 108, 108, 115, 115, 167, 167, 186, 186, 206, 206, 213, 213, 229, 229, 239, 239, 252, 252, 276, 276, 312, 312, 336, 336, 370, 370, 414, 414, 477, 477, 486, 486, 497, 497, 522, 522, 536, 536, 564, 564, 599, 599, 608, 608, 630, 630, 679, 679, 691, 691]}, "dispersion_cm-1": {"(ζ, 0, 0)": {"ζ = 0": [0, 0, 0, 90, 97, 99, 102, 115, 129, 149, 159, 206, 221, 226, 227, 233, 243, 250, 254, 263, 267, 279, 296, 300, 309, 311, 315, 322, 342, 376, 400, 415, 445, 460, 472, 475, 477, 495, 522, 536, 536, 553, 565, 586, 593, 594, 606, 624, 629, 633, 663, 678, 687, 696], "ζ = 1/2*": [67, 75, 91, 93, 110, 113, 118, 134, 153, 165, 179, 180, 189, 222, 223, 224, 234, 243, 253, 258, 260, 269, 274, 277, 310, 310, 328, 331, 338, 377, 403, 432, 442, 453, 464, 479, 480, 496, 522, 523, 547, 553, 587, 588, 594, 596, 608, 609, 635, 644, 671, 677, 688, 690], "ζ = 1": [62, 91, 96, 103, 103, 105, 115, 132, 158, 160, 175, 189, 210, 212, 214, 225, 235, 238, 242, 248, 253, 254, 274, 282, 314, 318, 322, 338, 352, 374, 412, 430, 470, 482, 485, 489, 499, 511, 512, 521, 524, 530, 551, 568, 583, 593, 613, 620, 632, 657, 670, 682, 683, 701]}, "(0, ζ, 0)": {"ζ = 0": [0, 0, 0, 90, 97, 99, 102, 102, 129, 149, 159, 206, 221, 226, 228, 233, 242, 244, 250, 263, 267, 279, 300, 308, 311, 312, 322, 342, 342, 376, 399, 415, 445, 460, 472, 475, 495, 496, 522, 536, 536, 560, 565, 570, 586, 594, 606, 629, 629, 633, 663, 682, 687, 693], "ζ = 1/2*": [54, 59, 82, 96, 97, 110, 125, 126, 126, 132, 187, 192, 212, 212, 225, 230, 237, 243, 244, 254, 260, 265, 293, 293, 304, 315, 334, 336, 351, 372, 406, 424, 464, 469, 478, 480, 497, 506, 517, 521, 529, 552, 553, 570, 584, 595, 613, 620, 633, 644, 666, 681, 686, 697], "ζ = 1": [62, 91, 96, 103, 103, 105, 115, 132, 158, 160, 175, 189, 210, 212, 214, 225, 235, 238, 242, 248, 253, 254, 274, 282, 314, 318, 322, 338, 352, 374, 412, 430, 470, 482, 485, 489, 499, 511, 512, 521, 524, 530, 551, 568, 583, 593, 613, 620, 632, 657, 670, 682, 683, 701]}, "(0, 0, ζ)": {"ζ = 0": [0, 0, 0, 90, 97, 99, 102, 104, 129, 149, 160, 206, 226, 227, 233, 235, 243, 250, 263, 267, 278, 281, 296, 300, 311, 311, 315, 322, 342, 376, 412, 415, 447, 460, 472, 475, 477, 495, 522, 536, 537, 553, 563, 565, 586, 593, 595, 606, 629, 633, 663, 678, 687, 693], "ζ = 1/4*": [31, 34, 52, 80, 90, 100, 103, 104, 125, 135, 173, 209, 221, 228, 230, 231, 243, 251, 257, 266, 279, 293, 300, 302, 312, 312, 323, 325, 343, 369, 415, 419, 449, 456, 474, 478, 482, 494, 520, 535, 539, 547, 566, 567, 584, 591, 600, 612, 624, 628, 669, 680, 686, 690], "ζ = 1/2": [59, 59, 65, 65, 95, 95, 106, 106, 116, 116, 197, 197, 219, 219, 235, 235, 241, 241, 265, 265, 284, 284, 304, 304, 314, 314, 331, 331, 353, 353, 420, 420, 452, 452, 478, 478, 489, 489, 526, 526, 541, 541, 568, 568, 586, 586, 612, 612, 620, 620, 681, 681, 684, 684]}}, "density_of_states": {"bin_width_cm-1": 40, "percent_of_modes": [0, 3, 9, 5, 5, 9, 9, 7, 5, 2, 3, 6, 5, 7, 7, 7, 4, 5]}, "mean_frequency_cm-1": 366, "mean_frequency_by_element_cm-1": {"Ni": 186, "Sn": 198, "Sb": 223, "O": 448}, "debye_temperature_of_the_mean_frequency_K": 702, "widest_gap_cm-1": 0, "zero_point_energy_meV_per_atom": 68.1, "vibrational_free_energy_meV_per_atom": {"50 K": 68, "100 K": 66, "200 K": 58, "298 K": 42, "600 K": -42, "1000 K": -209}, "vibrational_entropy_J_per_K_mol_atoms": {"50 K": 1.2, "100 K": 4.5, "200 K": 12.1, "298 K": 18.8, "600 K": 33.7, "1000 K": 45.8}, "isochoric_heat_capacity_J_per_K_mol_atoms": {"50 K": 2.7, "100 K": 7.3, "200 K": 14.7, "298 K": 18.8, "600 K": 23.1, "1000 K": 24.2}, "isochoric_specific_heat_at_298_K_J_per_g_K": 0.429, "mean_on_site_force_constant_N_per_m": {"Ni": 148, "Sn": 392, "Sb": 517, "O": 215}, "rms_displacement_along_one_axis_at_298_K_Å": {"Ni": 0.091, "Sn": 0.067, "Sb": 0.062, "O": 0.079}, "rms_displacement_along_one_axis_at_0_K_Å": {"Ni": 0.045, "Sn": 0.032, "Sb": 0.03, "O": 0.054}, "rms_displacement_by_axis_at_298_K_Å": {"Ni": {"a": 0.115, "b": 0.063, "c": 0.093}, "Sn": {"a": 0.059, "b": 0.06, "c": 0.08}, "Sb": {"a": 0.058, "b": 0.057, "c": 0.069}, "O": {"a": 0.079, "b": 0.075, "c": 0.083}}}, "ground_state": {"method": "r²SCAN+U", "program": "dft", "energy_above_hull_meV_per_atom": 207, "magnetic_order": "antiferromagnetic", "kind_of_order_is_decided_in_this_method": false}, "notes_on_the_results": {"notes": ["The zone's boundary is listed only where a wave doubles the cell. The softest mode there has 51% of its kinetic energy on Ni, 25% on Sn, 13% on Sb and 11% on O. Ni moves furthest.", "The spectrum has no gap wider than 6 cm⁻¹.", "The forces are those of its calculated antiferromagnetic order at 0 K.", "The remaining notes are on the crystal's structure and ground state.", "The crystal's relaxation began in space group P-31c with 18 atoms in the primitive cell, and didn't keep that symmetry.", "Against the structure on which the magnetic orders were first compared, the lowest one's relaxation strains the crystal by up to 4.7% and shifts atoms by up to 0.16 Å."]}, "run_times": {"this_property": ["r²SCAN+U single point, 134 runs (spin-polarised): from 1.8 min (36 atoms, 160 k-points) to 10 min (72 atoms, 80 k-points) on 16 vCPUs (Intel Xeon), summing to 13 h.", "PBEsol+U single point, 2 runs (36 atoms, 24 k-points, spin-polarised): 46 s each on 4 vCPUs (Intel Xeon).", "PBEsol+U single point, 2 runs (36 atoms, spin-polarised): 31 s (84 k-points) and 42 s (96 k-points) on 16 vCPUs (Intel Xeon).", "PBEsol+U search for the lowest filling of the orbitals (36 atoms, 8 k-points, spin-polarised, light settings): 1.7 min on 4 vCPUs (Intel Xeon).", "PBEsol+U relaxation (36 atoms, 54 k-points, spin-polarised, 7 steps): 52 s on 16 vCPUs (Intel Xeon).", "PBEsol+U single point with band energies, 3 runs (36 atoms, 84 k-points, spin-polarised): from 54 s (bands at 10 k-points) to 73 s (bands at 124 k-points) on 16 vCPUs (Intel Xeon), summing to 3.0 min.", "PBEsol+U DFPT permittivity and Born charges with their ground state (36 atoms, 84 k-points, further k-points of its own for the field's response, spin-polarised): 11 min on 16 vCPUs (Intel Xeon).", "phonopy, phonon spectrum and thermal properties from given force constants (18 atoms): 6 s on 4 vCPUs (AMD EPYC).", "phonopy, phonon density of states from given force constants (18 atoms): 3 s on 4 vCPUs (AMD EPYC).", "phonopy, phonon dispersion from given force constants (18 atoms): 1 s on 4 vCPUs (AMD EPYC).", "Together these used 217 vCPU-hours."]}}